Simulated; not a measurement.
{"material": "amorphous SiO₂/largely crystalline HfO₂ with an oxide layer of 50% Be and 50% V", "family": "dipole layers between amorphous silica and largely crystalline hafnia", "design": {"dopant": "V", "codopant": "Be", "share": 50}, "added_cations_1e14_per_cm2": {"Be": 3.63, "V": 3.63}, "method": "Learned potentials made this structure. NEP89 quenched the two films, and PET-MAD relaxed them, and then, with every mass set to 25 u, melted the middle of the stack at 5000 K, held it at 3200 K for 4.5 ps, cooled it to 1400 K in 9 ps and then to 100 K, and relaxed it. r²SCAN at 500 eV (PAW, Γ point, dipole correction) then relaxed it for up to 12 steps, towards 0.12 eV/Å. Atoms tagged 0 stayed where the potentials put them, and those tagged 2 moved as one body. The undoped stacks' and crystalline oxides' values were calculated beforehand in the DFT code, with the same PAW files. A threshold shift is the vacuum step of a blank, which is the same stack with a layer of HfO₂, less this stack's.", "check_against_measurements": "This method missed its check: for six elements, differences between mean shifts were 0.32 V off, where 0.25 was allowed and predicting no change gives 0.44. That supports a large change's direction, and not its size. The other quantities are unchecked. No measured shift was compared for Be. No measured shift was compared for V.", "limits": "There is no silicon channel, gate metal or fixed charge, and the layer was put at the interface by hand. The potentials have no explicit long-range electrostatics. PET-MAD's energies favour large dipoles more than r²SCAN's do, so it probably exaggerates differences between layers. The slab's free faces can set its gap. The melt's height is fixed by an assumed volume for each oxide, which the added thickness mostly repeats.", "note": "This is one small glass. Its step scatters from glass to glass by 0.6 to 1.2 V, depending on the layer, so only the mean of many is a prediction. A state's shares are as the DFT code divides it among the atoms, and another division would give other shares.", "zero_of_the_shifts": "The blank only adds HfO₂ to HfO₂, which should shift nothing, yet its vacuum step lies 0.26 ± 0.05 V from that of the stack with no layer, for an unknown cause. So the zero of these shifts is unsure by about that much, and those from the blank were mostly more negative than the measured ones.", "threshold_shift_of_all_cells_V": {"mean": 0.004, "standard_error": 0.084, "cells": 123, "mean_from_the_stack_with_no_layer": 0.261}, "r2SCAN": {"vacuum_step_hafnia_less_silica_eV": -0.874, "slab_gap_eV": 1.954, "highest_filled_state_shares": {"O": 0.93, "Si": 0.0, "Hf": 0.05, "V": 0.01, "Be": 0.01}, "lowest_empty_state_shares": {"O": 0.25, "Si": 0.0, "Hf": 0.02, "V": 0.73, "Be": 0.0}, "threshold_shift_V": -0.554, "largest_force_left_eV_per_angstrom": 0.095, "dopants": {"Be": {"effective_coordination_number": 2.81, "oxygen_bond_angstrom": 1.539, "share_of_its_oxygens_on_Si": 0.22, "share_of_its_oxygens_on_Hf": 0.78}, "V": {"effective_coordination_number": 3.73, "oxygen_bond_angstrom": 1.729, "share_of_its_oxygens_on_Si": 0.13, "share_of_its_oxygens_on_Hf": 0.8}}, "Si_O_Si_bridges": 45, "oxygens_on_one_Si": 7, "O_O_bonds": 0}, "structure_from_the_learned_potentials": {"cell_angstrom": [10.5, 10.5, 29.0], "elements": "O Si Si Si O O O Si O O O Si Si O Si O Si Si Si O Si O O Si O O O Si Si O O O O O Si O O Si O O Si O O O O Si O O Si O O O O Si O Si O O O Si Si O O Si O O O O O O O O O O O O O O O Hf O O O Hf O O O Hf O O Hf O Hf O O O O Hf O O O Hf O O Hf O O Hf Hf Hf O O O Hf O Hf O O O O O Hf Hf Hf Hf O O O Hf Hf O O Hf O O O Hf Hf Hf O Hf O O O O V O O Be Be O O V O V O O Be O O O O V Be O O", "tags": "0011110000011011100100011010011000111010011111001101010011111000110111101221211111121212122121112112222112212112212122121212211112221222112122211111111111111111111111", "positions_angstrom": [[3.377, 3.662, 5.991], [4.443, 4.417, 6.975], [7.277, 6.715, 9.07], [4.257, 1.834, 11.781], [4.722, 7.405, 12.593], [8.078, 6.933, 12.733], [4.053, 10.207, 8.439], [3.452, 9.07, 7.436], [10.32, 10.194, 5.804], [0.429, 7.787, 7.088], [9.6, 4.135, 7.302], [4.736, 8.363, 13.891], [4.897, 9.9, 9.811], [0.727, 4.237, 5.347], [4.809, 0.878, 14.596], [4.674, 0.586, 10.88], [0.757, 7.286, 11.361], [1.226, 7.245, 8.436], [0.24, 4.218, 8.421], [2.303, 7.461, 11.768], [5.361, 7.169, 6.919], [0.87, 9.965, 8.259], [9.397, 2.346, 5.314], [8.765, 8.4, 12.681], [0.806, 1.335, 10.07], [4.699, 8.564, 6.532], [8.57, 4.467, 11.958], [9.644, 3.925, 5.715], [10.428, 0.563, 8.934], [1.639, 8.839, 16.458], [9.083, 10.468, 9.568], [4.219, 6.012, 6.852], [7.773, 5.666, 7.946], [6.551, 6.678, 5.927], [1.476, 2.395, 11.094], [4.617, 3.229, 11.023], [9.993, 3.901, 9.801], [0.819, 9.331, 6.759], [2.626, 1.704, 12.042], [2.749, 7.837, 8.274], [1.814, 3.294, 6.194], [8.282, 7.964, 9.318], [0.533, 0.205, 14.25], [4.537, 9.97, 13.694], [6.183, 5.036, 12.818], [3.824, 7.246, 11.26], [6.019, 4.172, 6.582], [0.948, 5.666, 8.532], [7.948, 9.416, 9.987], [6.487, 9.903, 9.507], [9.992, 1.498, 7.681], [10.321, 8.221, 12.268], [1.41, 1.772, 5.783], [3.732, 4.216, 10.064], [2.364, 9.515, 6.308], [7.235, 5.285, 6.437], [4.346, 8.493, 10.376], [2.227, 3.635, 10.323], [0.625, 7.789, 9.834], [10.053, 4.336, 11.374], [7.43, 5.631, 12.016], [4.112, 3.984, 8.499], [5.928, 7.349, 8.447], [10.37, 1.303, 6.1], [6.999, 5.99, 10.482], [0.362, 3.095, 12.049], [1.483, 3.366, 7.792], [5.031, 1.949, 13.233], [7.95, 9.283, 11.595], [6.374, 0.435, 15.297], [3.902, 5.778, 10.525], [8.346, 4.826, 5.32], [0.152, 4.452, 17.89], [3.427, 5.332, 21.869], [10.426, 0.081, 21.866], [8.713, 1.427, 19.999], [6.925, 7.859, 21.679], [8.653, 1.875, 16.531], [5.221, 3.945, 19.6], [3.473, 7.91, 19.614], [5.114, 6.566, 19.838], [1.729, 1.35, 20.01], [3.498, 7.802, 14.833], [10.427, 3.858, 23.255], [8.868, 4.554, 16.116], [8.675, 2.564, 23.626], [8.544, 3.906, 19.551], [1.676, 1.195, 22.148], [3.115, 1.15, 14.881], [5.175, 7.817, 23.634], [3.427, 3.856, 23.251], [0.363, 9.872, 18.63], [5.178, 1.194, 22.149], [8.657, 6.794, 20.08], [1.653, 7.132, 19.974], [3.787, 7.144, 17.653], [3.425, 2.605, 21.665], [7.365, 9.115, 15.753], [5.088, 1.4, 20.006], [1.68, 5.004, 23.685], [3.426, 0.078, 21.863], [8.676, 6.45, 22.166], [1.675, 2.564, 23.619], [10.228, 7.504, 17.663], [3.042, 2.893, 16.2], [8.676, 10.261, 23.682], [10.427, 5.334, 21.873], [7.003, 7.93, 19.42], [10.425, 9.114, 23.261], [9.034, 0.412, 18.261], [4.23, 9.748, 16.565], [5.176, 2.563, 23.621], [10.419, 2.609, 21.668], [5.428, 4.042, 14.321], [5.177, 5.003, 23.684], [10.239, 7.927, 19.511], [10.417, 7.861, 21.68], [8.674, 7.818, 23.641], [8.529, 9.259, 19.389], [6.925, 2.607, 21.666], [7.051, 6.2, 18.062], [8.676, 1.197, 22.151], [6.967, 2.734, 19.513], [5.178, 6.446, 22.162], [6.928, 3.856, 23.254], [6.639, 8.935, 17.583], [5.298, 9.108, 19.753], [3.491, 4.211, 17.681], [4.982, 0.067, 18.422], [3.426, 9.112, 23.258], [6.928, 5.332, 21.871], [1.677, 10.259, 23.68], [10.438, 3.191, 19.7], [5.175, 10.259, 23.68], [1.674, 7.818, 23.633], [8.678, 5.005, 23.686], [5.106, 5.307, 18.13], [3.346, 2.851, 19.536], [6.926, 9.112, 23.26], [9.401, 9.783, 16.402], [1.676, 6.447, 22.163], [6.927, 0.079, 21.866], [3.424, 7.857, 21.677], [5.978, 5.355, 15.854], [8.144, 7.115, 15.813], [10.154, 3.374, 16.777], [8.747, 9.212, 14.081], [2.982, 9.702, 18.926], [1.7, 0.077, 19.109], [1.854, 0.694, 14.209], [7.186, 3.045, 14.816], [6.601, 3.485, 17.468], [3.236, 8.391, 16.44], [1.005, 3.078, 15.801], [6.976, 2.227, 16.26], [1.751, 3.966, 19.88], [5.015, 2.263, 15.698], [0.159, 8.859, 17.098], [10.433, 2.007, 18.05], [6.859, 1.048, 18.1], [3.507, 1.641, 17.876], [6.117, 8.142, 14.632], [7.631, 5.718, 16.468], [9.893, 10.018, 14.846], [3.547, 4.177, 14.755], [0.332, 5.737, 11.545]]}, "structure_after_r2SCAN": {"cell_angstrom": [10.5, 10.5, 29.0], "elements": "O Si Si Si O O O Si O O O Si Si O Si O Si Si Si O Si O O Si O O O Si Si O O O O O Si O O Si O O Si O O O O Si O O Si O O O O Si O Si O O O Si Si O O Si O O O O O O O O O O O O O O O Hf O O O Hf O O O Hf O O Hf O Hf O O O O Hf O O O Hf O O Hf O O Hf Hf Hf O O O Hf O Hf O O O O O Hf Hf Hf Hf O O O Hf Hf O O Hf O O O Hf Hf Hf O Hf O O O O V O O Be Be O O V O V O O Be O O O O V Be O O", "tags": "0011110000011011100100011010011000111010011111001101010011111000110111101221211111121212122121112112222112212112212122121212211112221222112122211111111111111111111111", "positions_angstrom": [[3.377, 3.662, 5.991], [4.443, 4.417, 6.975], [7.252, 6.675, 9.095], [4.278, 1.786, 11.774], [4.763, 7.261, 12.543], [8.037, 6.877, 12.671], [4.053, 10.207, 8.439], [3.452, 9.07, 7.436], [10.32, 10.194, 5.804], [0.429, 7.787, 7.088], [9.6, 4.135, 7.302], [4.761, 8.134, 13.895], [4.914, 9.874, 9.8], [0.727, 4.237, 5.347], [4.884, 0.642, 14.582], [4.712, 0.561, 10.861], [0.769, 7.258, 11.354], [1.226, 7.245, 8.436], [0.24, 4.218, 8.421], [2.316, 7.454, 11.754], [5.361, 7.169, 6.919], [0.87, 9.965, 8.259], [9.397, 2.346, 5.314], [8.75, 8.324, 12.664], [0.803, 1.326, 10.073], [4.699, 8.564, 6.532], [8.588, 4.422, 11.944], [9.644, 3.925, 5.715], [10.428, 0.563, 8.934], [1.695, 8.429, 16.546], [9.093, 10.431, 9.564], [4.219, 6.012, 6.852], [7.773, 5.666, 7.946], [6.551, 6.678, 5.927], [1.502, 2.374, 11.093], [4.63, 3.208, 11.049], [10.0, 3.887, 9.796], [0.819, 9.331, 6.759], [2.658, 1.669, 11.998], [2.749, 7.837, 8.274], [1.814, 3.294, 6.194], [8.266, 7.905, 9.394], [0.602, -0.188, 14.44], [4.614, 9.741, 13.683], [6.221, 4.903, 12.875], [3.827, 7.21, 11.233], [6.019, 4.172, 6.582], [0.948, 5.666, 8.532], [7.957, 9.387, 10.007], [6.504, 9.871, 9.498], [9.992, 1.498, 7.681], [10.308, 8.167, 12.26], [1.41, 1.772, 5.783], [3.743, 4.187, 10.067], [2.364, 9.515, 6.308], [7.235, 5.285, 6.437], [4.359, 8.475, 10.378], [2.239, 3.61, 10.31], [0.624, 7.782, 9.834], [10.075, 4.31, 11.37], [7.407, 5.541, 12.007], [4.112, 3.984, 8.499], [5.928, 7.349, 8.447], [10.37, 1.303, 6.1], [6.943, 5.892, 10.474], [0.391, 3.078, 12.046], [1.483, 3.366, 7.792], [5.056, 1.772, 13.236], [7.96, 9.279, 11.62], [6.404, 0.139, 15.308], [3.882, 5.756, 10.485], [8.346, 4.826, 5.32], [0.259, 4.004, 17.914], [3.494, 4.949, 21.915], [10.493, -0.302, 21.912], [8.796, 1.018, 20.039], [6.993, 7.476, 21.725], [8.699, 1.46, 16.495], [5.324, 3.568, 19.636], [3.54, 7.539, 19.655], [5.185, 6.192, 19.885], [1.747, 0.973, 20.029], [3.513, 7.542, 14.8], [10.494, 3.475, 23.301], [8.962, 4.2, 16.176], [8.742, 2.181, 23.672], [8.657, 3.484, 19.582], [1.744, 0.812, 22.195], [3.21, 0.847, 14.941], [5.243, 7.434, 23.68], [3.494, 3.473, 23.298], [0.419, 9.458, 18.668], [5.246, 0.81, 22.195], [8.715, 6.407, 20.13], [1.731, 6.753, 20.022], [3.87, 6.771, 17.673], [3.492, 2.222, 21.711], [7.375, 8.791, 15.78], [5.149, 1.02, 20.057], [1.748, 4.621, 23.732], [3.494, -0.305, 21.909], [8.744, 6.067, 22.212], [1.743, 2.181, 23.665], [10.256, 7.095, 17.71], [3.132, 2.614, 16.244], [8.744, 9.878, 23.729], [10.495, 4.951, 21.919], [7.078, 7.558, 19.487], [10.493, 8.73, 23.307], [9.045, -0.012, 18.307], [4.285, 9.344, 16.637], [5.244, 2.18, 23.667], [10.486, 2.226, 21.714], [5.503, 3.816, 14.346], [5.244, 4.62, 23.73], [10.31, 7.512, 19.558], [10.485, 7.478, 21.726], [8.741, 7.435, 23.687], [8.601, 8.869, 19.476], [6.992, 2.224, 21.712], [7.143, 5.863, 18.107], [8.743, 0.814, 22.197], [7.058, 2.366, 19.561], [5.246, 6.062, 22.208], [6.995, 3.473, 23.3], [6.751, 8.629, 17.642], [5.361, 8.734, 19.79], [3.583, 3.88, 17.743], [5.05, -0.293, 18.475], [3.494, 8.729, 23.304], [6.996, 4.949, 21.917], [1.745, 9.876, 23.726], [10.55, 2.724, 19.73], [5.243, 9.876, 23.726], [1.741, 7.434, 23.679], [8.746, 4.622, 23.733], [5.214, 4.944, 18.179], [3.442, 2.484, 19.58], [6.994, 8.728, 23.306], [9.441, 9.359, 16.473], [1.744, 6.064, 22.209], [6.995, -0.304, 21.912], [3.492, 7.474, 21.723], [6.067, 5.029, 15.923], [8.191, 6.779, 15.804], [10.238, 2.948, 16.801], [8.723, 9.032, 14.118], [3.039, 9.341, 19.01], [1.742, -0.305, 19.133], [1.911, 0.289, 14.49], [7.253, 2.77, 14.826], [6.728, 3.165, 17.493], [3.292, 7.997, 16.469], [1.088, 2.671, 15.809], [7.058, 1.93, 16.258], [1.83, 3.564, 19.912], [5.094, 2.003, 15.709], [0.212, 8.465, 17.182], [10.47, 1.562, 18.034], [6.91, 0.728, 18.139], [3.588, 1.298, 17.906], [6.106, 7.832, 14.683], [7.744, 5.384, 16.518], [9.908, 9.672, 14.963], [3.628, 3.916, 14.816], [0.356, 5.708, 11.532]]}, "run_times": ["melt and quench of 2 cells with the learned potential PET-MAD, 64 runs (166 atoms): 1,975 to 5,824 s each on 4 vCPUs (AMD EPYC, Intel Xeon).", "r²SCAN relaxation, 127 runs (166 atoms): 112 to 1,187 s each on 16 vCPUs (AMD EPYC, Intel Xeon).", "HSE06 single point, 4 runs (166 atoms): 580 to 856 s each on 16 vCPUs (AMD EPYC, Intel Xeon)."]}